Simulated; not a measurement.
{"formula": "Ti3CrPt12", "space_group": "P4/mmm", "property": "relaxed structure and formation energy", "method": {"name": "r²SCAN", "program": "our DFT code", "known_error": "On magnetic metals in our tests, it missed measured formation enthalpies by 0.08 eV per atom and volumes by 2% on average. Its competing phases and elements may have used any of our builds. Put on one zero, their energies agreed within 0.13 meV per atom in nine of ten, but about one magnetic run in fifty ended in another state."}, "notes": ["A learned potential took the relaxation's first steps, and DFT finished it. No distortion of lower symmetry was looked for, except any that an order of spins or orbitals brings, so the crystal may be unstable against one.", "The values with spin–orbit coupling rest on a further run, with no atom moved and the spins started along c. All the others leave it out. In our tests on six compounds, our DFT code and VASP differed by 0.01 eV per atom on average in the coupling's effect on the formation energy.", "The hull is built from a list of measured and predicted phases of these elements, in the same method. Most of those were relaxed by a learned potential and then loosely by DFT, which in a few left the potential's cell as it was.", "In our tests the cohesive energies of 22 transition metals missed by 0.4 eV per atom on average, and a compound carries its elements' errors in proportion.", "The states at the Fermi level are averaged over about 0.1 eV.", "A label such as Ti1 counts that element's sites, in the structure's order.", "The formation energy is relative to ω-Ti (lower in r²SCAN than its usual form), antiferromagnetic bcc Cr and fcc Pt.", "Our list of phases has no other structure of this formula, so none was compared.", "r²SCAN puts the magnetic metals Cr, Fe and Co too low in energy beside many of their compounds, so one that has been made can seem unstable, most of all where that element is among its competing phases. In our tests, the formation energies of CoSb, Co₂P, Zr₂Co, HfCo₂, FeGe, FeSi and Cr₃Si lay about 0.1 to 0.2 eV per atom above measured ones, but those of Pt's alloys with Cr or Fe (CrPt₃, FePt, FePt₃ and Fe₃Pt) lay about as far below.", "r²SCAN can give a metal moments that are too large, or that the real one lacks, and can choose the wrong order."], "caution": "Some of these results are doubtful; see the notes after them.", "values": {"formation_energy_eV_per_atom": -0.791, "energy_above_hull_meV_per_atom": 0, "cohesive_energy_eV_per_atom": 6.15, "band_gap_eV": 0.0, "states_at_fermi_level_per_eV_per_atom": 0.52, "unenhanced_sommerfeld_coefficient_mJ_per_K2_per_mol_of_atoms": 1.22, "density_g_per_cm3": 17.52, "volume_Å3_per_atom": 15.03, "magnetic_order": "ferromagnetic", "kind_of_order_is_decided_in_this_method": false, "net_moment_μB_per_formula_unit": 3.59, "formation_energy_with_spin_orbit_eV_per_atom": -0.77, "band_gap_with_spin_orbit_eV": 0.0, "states_at_fermi_level_with_spin_orbit_per_eV_per_atom": 0.53, "dimensions_of_bonding": 3, "is_polar": false, "nearest_neighbours_Å": {"Ti–Pt": 2.69, "Pt–Pt": 2.75, "Cr–Pt": 2.77}, "neighbours": {"Ti1 and Ti2": "12 Pt at 2.69 to 2.83 Å [cuboctahedron]", "Cr": "12 Pt (4 at 2.77 and 8 at 2.80 Å) [cuboctahedron]", "Pt1, Pt3 and Pt4": "8 Pt at 2.75 to 2.77 Å and 4 Ti at 2.76 to 2.83 Å [cuboctahedron]", "Pt2": "4 Cr at 2.77 Å and 8 Pt at 2.80 Å [cuboctahedron]", "Pt5": "2 Ti at 2.69 Å, 8 Pt (2 at 2.75, 4 at 2.77 and 2 at 2.80 Å) and 2 Cr at 2.80 Å [cuboctahedron]"}, "shortest_distances_of_other_pairs_Å": {"Ti–Cr": 3.84, "Ti–Ti": 3.92, "Cr–Cr": 3.92}, "lowest_mixture_of_other_formulas": [{"formula": "Ti2CrPt9", "space_group": "P4/mmm", "share_of_atoms": 0.75, "formation_energy_eV_per_atom": -0.745, "structure_is_from": "Alexandria"}, {"formula": "TiPt3", "space_group": "P6_3/mmc", "share_of_atoms": 0.25, "formation_energy_eV_per_atom": -0.919, "structure_is_from": "the Materials Project"}], "energy_above_that_mixture_meV_per_atom": -3}, "structure": {"cell": {"a": 3.918, "c": 15.661}, "sites": [["Ti", "1a", 0, 0, 0], ["Ti", "2g", 0, 0, 0.2546], ["Cr", "1b", 0, 0, 0.5], ["Pt", "1c", 0.5, 0.5, 0], ["Pt", "1d", 0.5, 0.5, 0.5], ["Pt", "2h", 0.5, 0.5, 0.2484], ["Pt", "4i", 0, 0.5, 0.1241], ["Pt", "4i", 0, 0.5, 0.3721]], "relaxed_in": "r²SCAN", "before_relaxation": {"source": "a calculated one from the Alexandria database", "space_group": "P4/mmm", "cell": {"a": 3.939, "c": 15.794}, "sites": [["Ti", "1a", 0, 0, 0], ["Ti", "2g", 0, 0, 0.2542], ["Cr", "1b", 0, 0, 0.5], ["Pt", "1c", 0.5, 0.5, 0], ["Pt", "1d", 0.5, 0.5, 0.5], ["Pt", "2h", 0.5, 0.5, 0.2489], ["Pt", "4i", 0, 0.5, 0.1243], ["Pt", "4i", 0, 0.5, 0.3729]]}}, "notes_on_the_results": {"notes": ["The relaxed crystal is itself among the listed phases, one from Alexandria.", "The magnetic order is undecided, since the lowest states are too close to rank with confidence."]}, "run_times": {"relaxation_and_ground_state": ["The learned potential PET-OMat, first guess at the structure, which DFT may not use (16 atoms): 9 s on 4 vCPUs (AMD EPYC).", "Our DFT code, r²SCAN single point, 7 runs (spin-polarised): from 16 s (16 atoms, 32 k-points) to 70 s (32 atoms, 100 k-points, light settings) on 4 vCPUs, summing to 4.6 min.", "Our DFT code, r²SCAN single point, 5 runs (spin-polarised): from 36 s (16 atoms, 864 k-points) to 92 s (32 atoms, 576 k-points) on 16 vCPUs, summing to 4.2 min.", "Our DFT code, r²SCAN single point (32 atoms, 128 k-points, spin-polarised, light settings): 4 s on one H100 GPU.", "Our DFT code, r²SCAN relaxation (16 atoms, 196 k-points, spin-polarised, 5 steps): 26 s on 16 vCPUs (AMD EPYC).", "Our DFT code, r²SCAN single point with band energies (16 atoms, 1,152 k-points, bands at 111 k-points, spin-polarised): 1.9 min on 4 vCPUs (AMD EPYC 9R45).", "Our DFT code, r²SCAN single point with density of states (16 atoms, 98 k-points, 784-point k-mesh for the density of states, spin-polarised): 4 s on one H100 GPU.", "Our DFT code, r²SCAN+SOC single point with density of states (16 atoms, 98 k-points, 784-point k-mesh for the density of states): 7 s on one H100 GPU.", "Together these used 1.7 vCPU-hours and 15 s of an H100."]}}